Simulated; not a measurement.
{"property": "XPS core-level shifts at a defect", "host": "α-Al₂O₃", "formula": "Al2O3", "space_group": "R-3c", "defect": "Ge on a site of Al next to an interstitial O", "symbol": "Ge_Al–O_i(-1)", "charge": -1, "series": ["Core-level shifts of Ge in α-Al₂O₃", "Core-level shifts of the host's atoms around a guest on a site of Al next to an interstitial O in α-Al₂O₃"], "method": "Every value is calculated by DFT, and not measured, in the plane-wave PAW program VASP 6.6.1. The cell has 190 sites, on a lattice from r²SCAN in our DFT code, with one mean-value k-point, a cutoff of 410 eV, a finer grid for the density than usual and the PAW files Al_GW, Ge_d_GW and O. The start is the lowest state of this charge in an earlier search of many sites, shapes and spins, in r²SCAN and HSE06. Its relaxation is in the meta-GGA r²SCAN, as a closed shell. That state's bonds, charges and core levels are used to choose at most three atoms, within 5.5 Å of the defect. On that structure, r²SCAN, the screened hybrid HSE06 and the GGA PBEsol give each one's binding energy as the difference of two total energies (ΔSCF), without and with a whole core hole. Its electron leaves the cell, the valence electrons relax, and the atoms and the other core electrons are held. The hole has no spin, and there is no spin–orbit coupling. Such an energy holds a constant of the PAW file, so only its shift is given, from a reference in the same supercell. Our own code aligns each cell with the perfect one by its far atoms' core levels, and takes out the potential of a charged defect's images, as Kumagai and Oba's point charges (Phys. Rev. B 89, 195205) in the crystal's calculated static permittivity. Bader charges are from critic2, with the smooth valence density summed in the whole density's basins, so they can differ from all-electron ones. The warm-ups start from neutral atoms' density, which in a charged cell draws a harmless warning from VASP's mixer (BRMIX).", "definitions": "A positive shift is to a higher binding energy. It's that between two peaks of one sample, with one Fermi level, in the limit of few defects. A defect that moves the Fermi level also moves all the peaks together, which isn't counted. A charged defect's own potential is counted, with no screening by free carriers or by a nearby defect of the other sign. The initial-state part is from the Kohn–Sham core level in the ground state, and the screening part is the rest, which is negative where the electrons screen the hole better than at the reference. The final state is the one that an SCF with a closed shell reached, and there are no satellites, widths or intensities. Few atoms lie beside a dilute defect, so a shift doesn't show that its peak could be seen. A small v is a vacancy.", "lab_check": "This method missed its lab check, whose mark was a mean miss of 25%. On 36 shifts of a host's atom with one or two known bonds changed, r²SCAN's mean miss was 0.63 eV, or 56% of the measured shifts' mean size (59% in HSE06 and 52% in PBEsol). Of the 34 that were measured at 0.3 eV or more, it gave 33 the right sign and 1 almost no shift, but it gave the smaller shift of Si–H in silicon the wrong sign. All are lines of O, C, Si, Ge or As, so no metal's line was checked, and none was measured at a lone defect in a bulk crystal. They are of the same bond at a surface, at an interface or in a film, where its strain, screening and charge differ. Our shift was too large in 13 of the 14 where our defect was charged (mostly O–H), and too small in 15 of the 22 where it was neutral. On 6 shifts between two forms of a guest, mostly in heavily doped or implanted samples, r²SCAN's mean miss was 2.55 eV (89%), with every sign right. Most of that miss is from two shifts in SiO₂ between forms of opposite charge, which it made about 2.5 times too large.", "known_error": "In our tests in r²SCAN, a cell about twice as large moved 35 shifts at 16 charged defects by a mean 0.02 eV (1.5% of their mean size) and at most 0.08, and 12 shifts at 6 neutral ones by a mean 0.04 eV (6%) and at most 0.15, at a deep defect in silicon. A cutoff of 600 eV with harder PAW files for the light elements moved 20 shifts by a mean 0.01 eV (0.7%). Like atoms' core levels in the perfect cells differ by up to 0.04 eV, and mostly by under 0.01, so a shift of under 0.1 eV means little. Searching 61 defects again, with three times the random moves, found a lower state at 7 of their 183 stable charges (4%).", "notes": ["In our tests on a few gas molecules, the frozen core of this PAW file for Al put two Al 2p shifts a mean 0.15 eV (12%) off all-electron ΔSCF's in PySCF."], "lines": [{"line": "Ge 2p", "atom": "Ge3", "which": "the defect's own Ge", "neighbours_in_r²SCAN": "7 O at 1.86 to 2.27 Å", "Bader_charge_in_r²SCAN_e": 2.46, "against": "the line of Ge_Al(+1) in the same crystal", "shift_eV": {"r²SCAN": -0.97, "HSE06": -0.89, "PBEsol": -0.98}, "agreement_between_methods": "The three methods agree on the sign. They span 0.09 eV, or 10% of their mean size.", "parts_in_r²SCAN_eV": {"initial_state": -0.79, "screening": -0.18}, "alignment_and_images_included_in_r²SCAN_eV": -0.58, "reference_sites_in_r²SCAN": [{"neighbours": "6 O at 1.85 to 1.96 Å", "Bader_charge_e": 2.52}]}, {"line": "O 1s", "atom": "O2", "which": "part of the defect itself, on no site of O's own or sharing one", "neighbours_in_r²SCAN": "3 Al at 1.87 to 2.13 Å, 1 Ge at 1.88 Å and 4 O at 2.15 to 2.42 Å", "Bader_charge_in_r²SCAN_e": -1.51, "against": "the line of O in the perfect crystal", "shift_eV": {"r²SCAN": -1.49, "HSE06": -1.44, "PBEsol": -1.41}, "agreement_between_methods": "The three methods agree on the sign. They span 0.08 eV, or 6% of their mean size.", "parts_in_r²SCAN_eV": {"initial_state": -1.06, "screening": -0.43}, "alignment_and_images_included_in_r²SCAN_eV": -0.24, "reference_sites_in_r²SCAN": [{"neighbours": "4 Al at 1.86 to 1.97 Å", "Bader_charge_e": -1.68}]}, {"line": "Al 2p", "atom": "Al11", "which": "the Al whose bonds the defect changes most, or one of several such, which is on or near a site of its own, 2.1 Å from the nearest part of the defect", "neighbours_in_r²SCAN": "7 O at 1.85 to 2.20 Å", "Bader_charge_in_r²SCAN_e": 2.53, "against": "the line of Al in the perfect crystal", "shift_eV": {"r²SCAN": -0.08, "HSE06": -0.05, "PBEsol": -0.12}, "agreement_between_methods": "The three methods don't settle the sign, as at least one is within 0.1 eV of zero. They span 0.07 eV.", "parts_in_r²SCAN_eV": {"initial_state": -0.02, "screening": -0.06}, "alignment_and_images_included_in_r²SCAN_eV": -0.23, "reference_sites_in_r²SCAN": [{"neighbours": "6 O at 1.86 to 1.97 Å", "Bader_charge_e": 2.52}]}], "structure_in_r²SCAN": {"shape": "One O lies between the sites, with 1 Ge at 1.86 Å, 3 Al at 1.90 to 2.01 Å and 4 O at 2.15 to 2.42 Å. One O lies between the sites, with 3 Al at 1.87 to 2.13 Å, 1 Ge at 1.88 Å and 4 O at 2.15 to 2.42 Å. One Ge lies on a 6-fold site of Al, with 7 O at 1.86 to 2.27 Å. A 4-fold site of O is empty, 1.16 Å from the O, 1.08 Å from the O and 1.66 Å from the Ge.", "largest_force_eV_per_Å": 0.02, "triplet_above_the_closed_shell_at_this_structure_and_k_point_eV": 4.68, "nearest_and_most_shifted_atoms": {"columns": "atom, x, y and z (Å from the defect's middle), Bader charge (e), and initial-state shift (eV; Al 2p, Ge 2p and O 1s) from its own site in the perfect crystal, or for one of the defect's own atoms from its reference", "rows": ["O1 0.039 -0.227 -1.117 -1.54 -1.18", "O2 0.079 0.838 0.754 -1.51 -1.06", "Ge3 -0.479 -0.937 0.517 +2.46 -0.79", "Al4 -0.503 1.623 -0.882 +2.53 -0.06", "O5 -2.241 -0.953 -0.112 -1.54 +0.45", "Al6 1.832 0.426 1.263 +2.51 -0.25", "Al7 1.818 0.244 -1.577 +2.52 -0.24", "O8 0.211 -2.576 -0.142 -1.55 +0.37", "Al9 -0.474 -0.941 -2.925 +2.53 -0.08", "O10 0.899 -1.057 2.006 -1.57 +0.15", "Al11 -0.483 1.609 2.656 +2.53 -0.02", "O12 1.318 -1.291 -2.514 -1.67 -0.81", "O13 1.289 1.942 2.194 -1.67 -0.76", "O14 -1.289 -2.339 2.023 -1.60 -0.22", "O15 -1.529 0.524 -2.542 -1.67 -1.20", "O16 -1.518 0.135 2.225 -1.61 -0.91", "O17 0.181 -2.340 -4.523 -1.67 -0.66", "O18 -2.041 -1.059 -4.533 -1.67 -0.72"]}, "references": {"Ge_Al(+1)": "One Ge lies on a 6-fold site of Al, with 6 O at 1.85 to 1.96 Å."}, "primitive_cell_Å": ["-4.7596 0.0000 0.0000", "2.3798 -4.1219 0.0000", "-2.3798 1.3740 4.3321"], "supercell_matrix": [[-2, -3, -1], [0, 2, -1], [3, 0, -1]], "nearest_image_Å": 12.7}, "run_times": ["r²SCAN relaxation in VASP, with core levels and a triplet's single point, 2 runs (190 to 191 atoms): 924 to 1,007 s each on 16 vCPUs (AMD EPYC, Intel Xeon).", "r²SCAN relaxation of the perfect cell in VASP, with core levels (190 atoms): 185 s on 16 vCPUs (Intel Xeon).", "r²SCAN single point in VASP, and its Bader charges in critic2, 3 runs (190 to 191 atoms): 328 to 443 s each on 16 vCPUs (AMD EPYC, Intel Xeon).", "r²SCAN single points without a core hole and with each, in VASP, from a semilocal warm-up, 4 runs (190 to 191 atoms): 386 to 652 s each on 16 vCPUs (AMD EPYC).", "HSE06 single point without a core hole, in VASP, from a semilocal warm-up, 3 runs (190 to 191 atoms): 898 to 1,211 s each on 16 vCPUs (AMD EPYC).", "HSE06 single point with a core hole, in VASP, from a semilocal warm-up, 6 runs (190 to 191 atoms): 964 to 1,498 s each on 16 vCPUs (AMD EPYC, Intel Xeon).", "PBEsol single points without a core hole and with each, in VASP, from a semilocal warm-up, 4 runs (190 to 191 atoms): 163 to 413 s each on 16 vCPUs (AMD EPYC, Intel Xeon).", "PBEsol single point without a core hole, in VASP, from a semilocal warm-up (190 atoms): 137 s on 16 vCPUs (AMD EPYC)."]}